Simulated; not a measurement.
{"stack_from_the_bottom_up": "Au(111) | Rh(111)", "subject": "The electrical resistance and the adhesion of a clean, sharp join of two conductors, as at the floor of a via in a chip's wiring.", "series": ["Sharp joins with Au(111) (what changes is the other conductor, and with it the match of the lattices)", "Sharp joins with Rh(111) (what changes is the other conductor, and with it the match of the lattices)"], "method": {"structure": "Plane-wave PAW r²SCAN in our DFT code, at 0 K, with a smooth cutoff centred on 450 eV and no spin–orbit coupling. The slab has 145 atoms and 98 Å², with vacuum beyond it and a dipole correction. Its crystals share one plane lattice, at which each bulk was relaxed along the normal. Each lead's outer planes keep that bulk's spacing, and the upper ones move as one block. The rest was relaxed with 8 k-points in the plane and 0.2 eV of Gaussian smearing, without spin.", "search": "The learned potentials PET-MAD-XS and PET-MAD proposed forms, in 360 relaxations and short anneals. Those varied each crystal's translation and twin, and the number of each lead's atoms at its face (by whole formula units), which come from or go to its bulk. 2 of 2 independent searches ended within 0.01 J/m² of PET-MAD's lowest. r²SCAN relaxed 8 forms, and the lowest that kept both leads' crystals whole is given. The faces, their terminations and orientation, and the repeat were chosen, and not searched. The interfaces were kept sharp, so mixing and reaction weren't tried.", "resistance": "Landauer transmission at zero bias between two semi-infinite perfect crystals, from plane-wave PAW DFT in our DFT code, in r²SCAN, PBEsol, LAK (the meta-GGA of Lebeda, Aschebrock and Kümmel) and PBEsol+SOC (with spin–orbit coupling), all on one structure. The junction's potential comes from a slab of 277 atoms, with about 15 Å or more of each crystal, k-points that span 38 Å or more, a Gaussian smearing of 0.1 eV and no search for lower electronic states. Each crystal's potential comes from a bulk run of its own. The plane waves fade out smoothly around 450 eV in r²SCAN, 360 eV in PBEsol, 570 eV in LAK and 360 eV in PBEsol+SOC. The conductance per area, G, is averaged over the electrons' energies at 300 K, with the atoms at rest, and is summed over 52 inequivalent k-points in r²SCAN, on a fixed mesh of 10×10. With G₁ and G₂ the perfect crystals' ballistic conductances, the specific resistance is 1/G − (1/G₁ + 1/G₂)/2, a formula that takes the arriving electrons' directions to be randomised. 1 fΩ m² is 10⁻¹⁵ Ω m².", "adhesion": "The work of adhesion parts two materials. A bare lead is left with a perfect, pure face, for which any atoms come from or go to its bulk. Each half keeps the stack's plane lattice, and was shaken and relaxed by r²SCAN, with no search for reconstructions. The energies are single points with 16 k-points and 0.15 eV of smearing, extrapolated to none, each with a search for lower electronic states, which tries other magnetic orders in r²SCAN only. PBEsol and RPBE use r²SCAN's structures, scaled evenly to their own mean volume of the two leads."}, "checks_and_errors": {"resistance": "This method missed its lab check. On sharp joins of 27 pairs of elemental metals, the main method differed from the resistances measured in cold, mostly sputtered multilayers by a factor of 1.8 on average, with 16 too high, and several off by over threefold. A magnet counted by a quarter of the sum of its two spins' resistances. Without the 4 pairs that mix most in those samples the mean factor was 1.6. Where two pairs' measurements differ by over 75%, it ordered them rightly 83% of the time. Through a layer of h-BN it was many orders of magnitude under the one measurement, whose transferred sheet may not have been in clean contact. We found no usable measurement for a conducting liner, a residue or a compound's join. As a second code, SIESTA with TBtrans repeated 88 of our smaller junctions in PBEsol, on the same structures and by the same formula. Of those, 53 had a liner or residue, and 81 were drawn at random. It gave no result on 2 more. It hadn't finished 2 more. Our DFT code's whole resistance differed from SIESTA's by a median 1.9%, and by at most 17%.", "adhesion": "Works of adhesion missed our lab check, on 12 similar pairs, nearly all with Cu. Clean cells at 0 K differed from the measurements, most of which were made hot, by 99% of their size on average (10 too high).", "our_tests_of_these_stacks": "In 12 stacks, longer leads with refined k-points moved the resistance by under 4%, but by 9% through graphene. In eight, denser k-points moved the work by under 1%. Relaxing 4 Å more of each lead moved the work by up to 3%, and the resistance by up to 4% in six joins and by 5, 9 and 21% through three crystalline films. In 12 joins drawn at random, a search of twice the effort from another seed found a form over 0.01 J/m² lower once, by 0.02 J/m². Another orientation can change both values far more.", "limits": "A real join is often rough, mixed or contaminated. A small repeat has no widely spaced misfit dislocations, and fixes the crystals' orientation and strain."}, "layers_in_r²SCAN": {"lower Au": {"crystal": "fcc", "surface_cells": 13, "principal_strains_in_the_plane_percent": [1.1, 1.1], "strain_along_the_normal_percent": -1.7}, "upper Rh": {"crystal": "fcc", "surface_cells": 16, "principal_strains_in_the_plane_percent": [-1.1, -1.1], "strain_along_the_normal_percent": 0.6, "least_angle_between_its_closest_rows_and_those_of_the_crystal_below_deg": 14}, "atoms_added_to_the_lower_and_the_upper_lead's_perfect_face": [0, 0]}, "resistance": {"by_method": {"r²SCAN": {"specific_resistance_fOhm_m2": 0.512, "conductance_per_fOhm_m2": 0.7554, "perfect_crystal's_ballistic_conductance_per_fOhm_m2": {"lower Au": 0.852, "upper Rh": 2.23}, "percent_of_channels_reflected": {"lower Au": 11.3, "upper Rh": 66.1}, "percent_that_must_reflect_for_want_of_a_channel_at_the_same_wavevector_of_this_cell": {"lower Au": 0.0, "upper Rh": 62.0}, "change_in_the_resistance_on_every_other_k_point_percent": 0.7}, "PBEsol": {"specific_resistance_fOhm_m2": 0.524, "conductance_per_fOhm_m2": 0.7489, "perfect_crystal's_ballistic_conductance_per_fOhm_m2": {"lower Au": 0.852, "upper Rh": 2.23}, "percent_of_channels_reflected": {"lower Au": 12.1, "upper Rh": 66.3}, "percent_that_must_reflect_for_want_of_a_channel_at_the_same_wavevector_of_this_cell": {"lower Au": 0.0, "upper Rh": 62.0}, "change_in_the_resistance_on_every_other_k_point_percent": -1.9}, "LAK": {"specific_resistance_fOhm_m2": 0.496, "conductance_per_fOhm_m2": 0.7672, "perfect_crystal's_ballistic_conductance_per_fOhm_m2": {"lower Au": 0.856, "upper Rh": 2.24}, "percent_of_channels_reflected": {"lower Au": 10.4, "upper Rh": 65.7}, "percent_that_must_reflect_for_want_of_a_channel_at_the_same_wavevector_of_this_cell": {"lower Au": 0.0, "upper Rh": 62.0}, "change_in_the_resistance_on_every_other_k_point_percent": 1.3}, "PBEsol+SOC": {"specific_resistance_fOhm_m2": 0.536, "conductance_per_fOhm_m2": 0.7368, "perfect_crystal's_ballistic_conductance_per_fOhm_m2": {"lower Au": 0.844, "upper Rh": 2.18}, "percent_of_channels_reflected": {"lower Au": 12.7, "upper Rh": 66.2}, "percent_that_must_reflect_for_want_of_a_channel_at_the_same_wavevector_of_this_cell": {"lower Au": 0.0, "upper Rh": 61.0}, "change_in_the_resistance_on_every_other_k_point_percent": -1.6}}, "range_across_methods_as_percent_of_their_mean": 7.6, "what_it_adds_to_a_via_of_10_by_10_nm_in_r²SCAN_ohm": 5.12, "specific_resistance_if_the_join_scattered_every_electron_at_random_from_r²SCAN's_leads_fOhm_m2": 0.811}, "adhesion": {"lower Au | upper Rh": {"work_of_adhesion_J_m2": {"r²SCAN": 2.45, "PBEsol": 2.68, "RPBE": 1.73}, "work_functions_of_the_parted_faces_in_r²SCAN_eV": {"lower half": 5.17, "upper half": 5.18}}}, "other_low_forms": [{"r²SCAN_energy_over_the_given_form_J_m2": 0.019, "r²SCAN_specific_resistance_fOhm_m2": 0.552}], "with_copper_for_comparison": {"Au(111) | Cu(111)": {"specific_resistance_fOhm_m2": {"r²SCAN": 0.266, "PBEsol": 0.259, "LAK": 0.279, "PBEsol+SOC": 0.262}, "work_of_adhesion_J_m2": {"r²SCAN": 2.23, "PBEsol": 2.4, "RPBE": 1.48}}, "Cu(111) | Rh(111)": {"specific_resistance_fOhm_m2": {"r²SCAN": 0.422, "PBEsol": 0.427, "LAK": 0.418}, "work_of_adhesion_J_m2": {"r²SCAN": 3.27, "PBEsol": 3.48, "RPBE": 2.46}}}, "bonds_and_charges_in_r²SCAN": {"lower Au | upper Rh": {"spacing_of_the_two_first_layers_A": 2.41, "their_ranges_of_heights_A": [0.19, 0.12], "pairs_of_the_two_materials": {"Au-Rh": {"shortest_A": 2.65, "within_3.34_A": {"per_nm2": 37.8, "mean_A": 2.84}}}, "atoms_at_the_interface": {"lower Au": {"Au": {"atoms": 13, "mean_bader_charge_e": -0.06, "mean_hirshfeld_moment_muB": 0.0}}, "upper Rh": {"Rh": {"atoms": 16, "mean_bader_charge_e": 0.02, "mean_hirshfeld_moment_muB": 0.01}}}}, "the leads' deeper relaxed planes": {"lower Au": {"Au": {"atoms": 26, "mean_bader_charge_e": 0.0, "mean_hirshfeld_moment_muB": 0.0}}, "upper Rh": {"Rh": {"atoms": 32, "mean_bader_charge_e": 0.01, "mean_hirshfeld_moment_muB": -0.03}}}, "net_bader_charge_e_per_nm2": {"lower Au": -0.8, "upper Rh": 0.8}}, "notes": ["r²SCAN found moments of up to 0.3 μB in the stack and 0.3 μB in the upper half, counting the slab's far faces. The other methods' single points lost them, so those moments may be an artefact of r²SCAN."], "structure": {"about": "The relaxed slab. Its first 26 atoms and its next 32 are perfect crystal, which the lower and the upper lead continue.", "cell_A": [[10.6328, 0.0, 0.0], [-5.3164, 9.2082, 0.0], [0.0, 0.0, 34.0]], "atoms_A": [["Au", 5.725, 4.722, 8.842], ["Au", 4.907, 7.555, 8.842], ["Au", 9.406, 1.181, 8.842], ["Au", -2.045, 4.014, 8.842], ["Au", -2.863, 6.847, 8.842], ["Au", 1.636, 0.472, 8.842], ["Au", 0.818, 3.306, 8.842], ["Au", 0.0, 6.139, 8.842], ["Au", -0.818, 8.972, 8.842], ["Au", 3.681, 2.597, 8.842], ["Au", 2.863, 5.43, 8.842], ["Au", 2.045, 8.264, 8.842], ["Au", 6.543, 1.889, 8.842], ["Au", 4.498, 5.903, 6.5], ["Au", 3.681, 8.736, 6.5], ["Au", 8.179, 2.361, 6.5], ["Au", 7.361, 5.194, 6.5], ["Au", -4.09, 8.028, 6.5], ["Au", 0.409, 1.653, 6.5], ["Au", -0.409, 4.486, 6.5], ["Au", -1.227, 7.319, 6.5], ["Au", 3.272, 0.944, 6.5], ["Au", 2.454, 3.778, 6.5], ["Au", 1.636, 6.611, 6.5], ["Au", 6.134, 0.236, 6.5], ["Au", 5.316, 3.069, 6.5], ["Rh", 4.575, 1.714, 24.905], ["Rh", 1.917, 1.714, 24.905], ["Rh", -0.741, 1.714, 24.905], ["Rh", 7.233, 1.714, 24.905], ["Rh", 5.904, 4.016, 24.905], ["Rh", 3.246, 4.016, 24.905], ["Rh", 0.588, 4.016, 24.905], ["Rh", -2.07, 4.016, 24.905], ["Rh", -3.4, 6.318, 24.905], ["Rh", 4.575, 6.318, 24.905], ["Rh", 1.917, 6.318, 24.905], ["Rh", -0.741, 6.318, 24.905], ["Rh", -2.07, 8.62, 24.905], ["Rh", -4.729, 8.62, 24.905], ["Rh", 3.246, 8.62, 24.905], ["Rh", 0.588, 8.62, 24.905], ["Rh", 5.904, 2.482, 27.112], ["Rh", 3.246, 2.482, 27.112], ["Rh", 0.588, 2.482, 27.112], ["Rh", 8.562, 2.482, 27.112], ["Rh", 7.233, 4.784, 27.112], ["Rh", 4.575, 4.784, 27.112], ["Rh", 1.917, 4.784, 27.112], ["Rh", -0.741, 4.784, 27.112], ["Rh", -2.07, 7.086, 27.112], ["Rh", 5.904, 7.086, 27.112], ["Rh", 3.246, 7.086, 27.112], ["Rh", 0.588, 7.086, 27.112], ["Rh", 4.575, 0.179, 27.112], ["Rh", 1.917, 0.179, 27.112], ["Rh", 9.891, 0.179, 27.112], ["Rh", 7.233, 0.179, 27.112], ["Au", 8.802, 1.137, 15.935], ["Au", -2.07, 4.02, 15.759], ["Au", -2.327, 6.883, 15.945], ["Au", 1.72, 0.245, 15.924], ["Au", 0.536, 2.808, 15.947], ["Au", 0.304, 5.665, 15.934], ["Au", -0.697, 9.189, 15.923], ["Au", 3.4, 2.622, 15.923], ["Au", 3.112, 5.414, 15.92], ["Au", 1.862, 8.04, 15.921], ["Au", 6.214, 2.366, 15.946], ["Au", 5.948, 5.254, 15.934], ["Au", 4.763, 7.81, 15.921], ["Au", 8.079, 2.381, 13.483], ["Au", 7.393, 5.263, 13.483], ["Au", -4.065, 7.993, 13.585], ["Au", 0.346, 1.539, 13.518], ["Au", -0.405, 4.416, 13.481], ["Au", -1.122, 7.349, 13.519], ["Au", 3.251, 0.95, 13.552], ["Au", 2.37, 3.762, 13.586], ["Au", 1.641, 6.564, 13.519], ["Au", 6.126, 0.306, 13.587], ["Au", 5.211, 3.175, 13.521], ["Au", 4.511, 5.959, 13.519], ["Au", 3.6, 8.747, 13.52], ["Au", 6.92, 3.566, 11.169], ["Au", 6.134, 6.395, 11.173], ["Au", 5.31, 9.188, 11.177], ["Au", -0.836, 2.812, 11.167], ["Au", -1.62, 5.679, 11.168], ["Au", -2.455, 8.508, 11.195], ["Au", 2.032, 2.121, 11.195], ["Au", 1.225, 4.947, 11.174], ["Au", 0.418, 7.814, 11.179], ["Au", 4.889, 1.429, 11.196], ["Au", 4.055, 4.264, 11.178], ["Au", 3.261, 7.089, 11.173], ["Au", 7.741, 0.714, 11.173], ["Rh", -4.725, 8.62, 18.331], ["Rh", 3.267, 8.633, 18.285], ["Rh", 0.587, 8.624, 18.33], ["Rh", -2.088, 8.613, 18.288], ["Rh", 1.92, 1.735, 18.289], ["Rh", -0.713, 1.739, 18.342], ["Rh", 7.269, 1.705, 18.346], ["Rh", 4.592, 1.703, 18.288], ["Rh", 3.245, 4.014, 18.331], ["Rh", 0.578, 4.051, 18.347], ["Rh", -2.07, 4.017, 18.404], ["Rh", 5.912, 3.981, 18.341], ["Rh", 4.577, 6.295, 18.286], ["Rh", 1.897, 6.33, 18.285], ["Rh", -0.776, 6.33, 18.342], ["Rh", -3.424, 6.293, 18.347], ["Rh", 1.914, 0.187, 20.49], ["Rh", 9.893, 0.181, 20.494], ["Rh", 7.238, 0.17, 20.495], ["Rh", 4.568, 0.176, 20.49], ["Rh", 3.251, 2.48, 20.49], ["Rh", 0.599, 2.491, 20.502], ["Rh", 8.569, 2.477, 20.523], ["Rh", 5.904, 2.466, 20.502], ["Rh", 4.573, 4.781, 20.494], ["Rh", 1.921, 4.794, 20.496], ["Rh", -0.742, 4.794, 20.523], ["Rh", 7.224, 4.778, 20.523], ["Rh", 5.891, 7.086, 20.495], ["Rh", 3.244, 7.086, 20.47], ["Rh", 0.584, 7.088, 20.494], ["Rh", -2.086, 7.092, 20.501], ["Rh", 3.246, 0.947, 22.712], ["Rh", 0.591, 0.95, 22.715], ["Rh", 8.565, 0.943, 22.714], ["Rh", 5.904, 0.941, 22.715], ["Rh", 4.577, 3.246, 22.714], ["Rh", 1.923, 3.252, 22.715], ["Rh", -0.737, 3.251, 22.72], ["Rh", 7.233, 3.244, 22.72], ["Rh", 5.9, 5.552, 22.714], ["Rh", 3.248, 5.551, 22.709], ["Rh", 0.591, 5.555, 22.714], ["Rh", -2.074, 5.554, 22.72], ["Rh", -3.405, 7.857, 22.715], ["Rh", 4.574, 7.855, 22.71], ["Rh", 1.916, 7.851, 22.709], ["Rh", -0.745, 7.854, 22.714]]}, "run_times": ["r²SCAN relaxation of a bulk crystal, in our DFT code, 2 runs (1 atoms): 4 to 7 s each on 8 vCPUs (AMD EPYC).", "r²SCAN relaxation of the bulk crystals on their common plane lattice, in our DFT code (1 atoms): 15 s on 16 vCPUs (AMD EPYC).", "search for the stack's forms with the learned potentials PET-MAD-XS and PET-MAD, 2 runs (145 atoms): 846 to 861 s each on 16 vCPUs (AMD EPYC).", "r²SCAN relaxation of the stack, in our DFT code, 8 runs (143 to 145 atoms): 147 to 928 s each on 32 vCPUs (AMD EPYC, Intel Xeon).", "r²SCAN single point of a strained bulk crystal, in our DFT code, 2 runs (1 atoms): 22 to 23 s each on 16 vCPUs (AMD EPYC).", "r²SCAN single point, in our DFT code, 2 runs (145 atoms): 3,135 to 5,117 s each on 32 vCPUs (AMD EPYC, Intel Xeon).", "r²SCAN relaxation of one of the parted halves, in our DFT code, 2 runs (65 to 80 atoms): 112 to 280 s each on 16 vCPUs (Intel Xeon).", "r²SCAN single point, in our DFT code, 2 runs (65 to 80 atoms): 410 to 3,123 s each on 16 vCPUs (AMD EPYC, Intel Xeon).", "PBEsol relaxation of a bulk crystal, in our DFT code, 2 runs (1 atoms): 6 to 9 s each on 8 vCPUs (AMD EPYC).", "PBEsol single point, in our DFT code (65 atoms): 376 s on 16 vCPUs (AMD EPYC).", "RPBE relaxation of a bulk crystal, in our DFT code, 2 runs (1 atoms): 6 s each on 8 vCPUs (AMD EPYC).", "RPBE single point, in our DFT code (65 atoms): 273 s on 16 vCPUs (AMD EPYC).", "PBEsol single point, in our DFT code (80 atoms): 182 s on 32 vCPUs (AMD EPYC).", "RPBE single point, in our DFT code (80 atoms): 498 s on 32 vCPUs (Intel Xeon).", "PBEsol single point, in our DFT code (145 atoms): 31 s on one H100.", "RPBE single point, in our DFT code (145 atoms): 34 s on one H100.", "r²SCAN transmission in our DFT code, 2 runs (277 atoms): 193 to 199 s each on one H100.", "PBEsol transmission in our DFT code (277 atoms): 153 s on one H100.", "LAK transmission in our DFT code (277 atoms): 230 s on one H100.", "PBEsol+SOC transmission in our DFT code (277 atoms): 1,121 s on one H100."]}